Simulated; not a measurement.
{"formula": "Mg8Pd2Al", "space_group": "C2/m", "property": "Bader charges", "method": {"name": "r²SCAN, with Bader's analysis of the density", "program": "our DFT code", "known_error": "In our tests on over 100 crystals, our DFT code's and VASP's mean charges of an element differed by 0.01 e in the median, and by about 0.3 e at most, in perchlorates, where our DFT code's match a calculation with all the electrons."}, "notes": ["Sites are numbered by element in the order of the structure's list, and are given only where an element's atoms differ by 0.05 e or more.", "A Bader charge is not an oxidation state: in a salt it's usually smaller, and in an alloy it also counts how the atoms share the space.", "Our own script averages the atoms' charges, and gives any maximum of the density on a bond between two like atoms of a non-metal or metalloid to those atoms.", "Electrons between the atoms, as in an electride, count as an atom's unless the density has a maximum there."], "structure": {"cell": {"a": 8.076, "b": 11.882, "c": 4.878, "beta": 104.33}, "sites": [["Mg", "4g", 0, 0.2451, 0], ["Mg", "4i", 0.3749, 0, 0.1823], ["Mg", "8j", 0.1917, 0.1298, 0.5793], ["Pd", "4h", 0, 0.3204, 0.5], ["Al", "2a", 0, 0, 0]], "relaxed_in": "r²SCAN", "starting_structure": "a calculated one from the Alexandria database"}, "values": {"mean_charges_e": {"Mg": 1.34, "Pd": -3.85, "Al": -3.06}, "charges_of_unlike_sites_e": {"Mg1": 1.41, "Mg2": 1.27, "Mg3": 1.35}, "mean_basin_volumes_Å3": {"Mg": 9.1, "Pd": 50.3, "Al": 53.1}}, "ground_state": {"method": "r²SCAN", "program": "our DFT code", "energy_above_hull_meV_per_atom": 120, "magnetic_order": "none"}, "run_times": {"this_property": ["Our DFT code, r²SCAN single point with Bader charges (11 atoms, 441 k-points): 16 s on 16 vCPUs (Intel Xeon)."]}}